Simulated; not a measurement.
{"material": "amorphous Al₄₄Hf₃₇Mg₁₉ oxide", "family": "amorphous high-κ oxides", "design": {"base": "Al", "second": "Mg", "second_percent": 19, "third": "Hf", "third_percent": 37, "fourth": null, "fourth_percent": 0, "nitrogen": 0}, "nominal_atomic_percent": {"Al": 16.99, "Hf": 14.29, "Mg": 7.34, "O": 61.39}, "method": "One cell of this glass, which learned potentials quenched from the melt and DFT then relaxed. One cell's values scatter about the glass's. Springs kept the hot anions from pairing. So fast a quench leaves more disorder than a real glass has, and the composition may really crystallise or unmix. VASP then calculated the cells in r²SCAN+rVV10 at one k-point, without spin. A cell counts as relaxed if no force is over 0.15 eV/Å. A learned potential proposes how the ions follow a strain or a field, and directions in which it slides are pinned. That can leave one cell's modulus a fifth too high. The moduli are Voigt's averages, an upper bound. Neighbours are counted within 1.32 times the cation's usual distance to its three nearest anions, and their means are over the cations. The mean bond length averages each kind of bond's median. The formation energy is from the elements' crystals and molecules, whose runs had their own cutoff and k-meshes, with no correction. The electrons' responses are plain r²SCAN's. The spectrum is of independent electrons on a finer mesh, with the empty bands raised by HSE06's shift. Tauc's line is fitted where α is 30,000 to 200,000 per cm, and no gap is given where it ends well below the cells' lowest transitions. The index is at 633 nm, from ε∞ in a finite field, with that spectrum's dispersion.", "check_against_measurements": {"summary": "Against measurements on dense films and bulk glasses of oxides and oxynitrides, this method's mean error, and its root-mean-square error in a change, were: density 1% low and 5% (45 cases); Young's modulus 18% low and 21% (29 cases); index 1% high and 3% (34 cases); dielectric constant κ 3% low and 37% (76 cases); Tauc gap 13% low and 23% (31 cases, and 1 with no value). Over amorphous materials of all sorts, they were 1% high and 2% for 50 bond lengths, and 1% high and 13% for 53 coordination numbers. No formation energy or thermal conductivity was compared.", "properties": {"density": {"bar": "met", "least_change_taken_as_resolved": "12%"}, "Young's modulus": {"bar": "missed, with an error in a change of 21% (23% among films), against a bar of 11% and 64% for predicting no change", "least_change_taken_as_resolved": "26%"}, "refractive index": {"bar": "missed, with an error in a change of 4.1% among films, against a bar of 3.5% and 19% for predicting no change", "least_change_taken_as_resolved": "7%"}, "dielectric constant κ": {"bar": "missed, with an error in a change of 37% (45% among films), against a bar of 15% and 90% for predicting no change", "least_change_taken_as_resolved": "57%"}, "Tauc gap": {"bar": "missed, with an error in a change of 23%, against a bar of 9% and 39% for predicting no change", "least_change_taken_as_resolved": "26%"}, "mean bond length": {"bar": "missed, with an error in a change of 2.7% among films, against a bar of 2% and 22% for predicting no change", "least_change_taken_as_resolved": "4%"}, "mean coordination number": {"bar": "missed, with an error in a change of 13% (15% among films), against a bar of 10% and 69% for predicting no change", "least_change_taken_as_resolved": "17%"}}}, "atoms_in_the_cell": {"Al": 16, "Hf": 14, "Mg": 8, "O": 60}, "density_g_per_cm3": 6.038, "youngs_modulus_gpa": 155.842, "mean_coordination": 5.368, "mean_bond_length_angstrom": 1.996, "formation_energy_ev_per_atom": -3.393, "static_dielectric_constant": 12.396, "refractive_index": 1.861, "tauc_gap_ev": 5.945, "bulk_modulus_gpa": 128.984, "shear_modulus_gpa": 60.003, "electronic_dielectric_constant": 3.387, "hse06_gap_between_levels_at_gamma_ev": 5.653, "failures": [], "structure_from_the_learned_potential": {"cubic_cell_side_angstrom": 10.41, "positions_angstrom": {"Al": [[3.057, 0.293, 1.547], [8.89, 6.594, 1.714], [5.305, 5.348, 6.681], [3.735, 3.471, 4.775], [9.317, 9.372, 3.42], [2.978, 3.566, 1.918], [5.962, 2.891, 8.176], [0.253, 1.074, 1.892], [5.17, 0.067, 9.17], [0.655, 4.064, 3.003], [5.238, 8.818, 5.057], [6.115, 6.542, 3.788], [2.583, 3.264, 7.91], [4.142, 1.031, 3.933], [8.835, 5.08, 4.084], [6.733, 9.449, 2.434]], "Hf": [[7.906, 7.414, 6.503], [5.456, 2.086, 1.033], [2.094, 0.058, 9.335], [8.586, 2.789, 6.435], [8.56, 0.665, 9.735], [4.151, 5.171, 9.537], [0.162, 10.028, 6.864], [8.06, 4.679, 9.009], [0.837, 5.307, 10.214], [7.034, 1.964, 3.779], [6.897, 7.889, 9.861], [1.884, 8.757, 4.446], [0.458, 5.513, 6.441], [4.072, 7.486, 1.43]], "Mg": [[6.446, 0.112, 6.746], [1.059, 2.479, 5.141], [6.343, 4.975, 1.397], [3.141, 6.165, 4.284], [3.561, 0.673, 6.724], [3.087, 7.998, 7.381], [1.208, 8.235, 1.475], [10.094, 7.968, 9.102]], "O": [[7.9, 2.311, 8.36], [1.417, 4.074, 1.373], [2.579, 4.199, 3.558], [3.749, 7.978, 5.35], [5.846, 8.787, 0.984], [9.633, 4.219, 10.04], [9.858, 5.359, 2.609], [7.845, 6.09, 0.356], [5.365, 6.472, 0.162], [4.027, 0.776, 0.01], [4.738, 6.049, 2.818], [7.468, 5.782, 3.015], [5.668, 0.618, 2.589], [5.316, 1.289, 7.83], [1.709, 3.924, 6.574], [0.507, 6.234, 8.369], [6.839, 8.9, 5.812], [6.262, 6.412, 5.541], [1.572, 0.914, 0.751], [10.231, 9.161, 4.914], [9.241, 4.494, 7.316], [2.294, 4.261, 9.294], [4.313, 3.695, 7.968], [4.359, 3.926, 0.916], [4.873, 0.09, 5.315], [0.508, 2.261, 3.152], [7.357, 1.407, 5.712], [2.828, 6.373, 0.257], [2.831, 9.072, 0.73], [2.023, 9.895, 6.091], [10.371, 7.069, 0.6], [4.4, 6.372, 7.895], [9.235, 8.619, 7.381], [7.984, 0.111, 3.29], [4.136, 4.952, 5.479], [9.208, 1.285, 0.981], [7.484, 6.581, 8.285], [8.406, 8.181, 2.47], [9.103, 6.346, 5.344], [5.17, 2.598, 4.223], [1.542, 6.913, 5.484], [0.368, 9.746, 2.493], [10.126, 1.517, 6.189], [3.564, 1.927, 2.276], [2.408, 7.464, 2.865], [6.363, 9.285, 8.517], [5.807, 8.306, 3.476], [8.038, 3.557, 4.56], [3.076, 10.107, 3.278], [6.838, 3.078, 2.03], [1.332, 8.846, 8.387], [6.527, 0.925, 10.217], [2.972, 1.93, 5.154], [10.334, 0.471, 8.768], [6.235, 3.872, 9.733], [8.549, 9.018, 10.077], [2.358, 1.557, 8.053], [3.762, 9.662, 8.322], [6.636, 4.166, 7.114], [0.047, 4.258, 4.729]]}}, "structure_relaxed_by_dft": {"cubic_cell_side_angstrom": 10.396, "positions_angstrom": {"Al": [[3.06, 0.297, 1.545], [8.876, 6.591, 1.708], [5.314, 5.354, 6.671], [3.729, 3.465, 4.78], [9.293, 9.355, 3.421], [2.979, 3.575, 1.929], [5.963, 2.877, 8.167], [0.245, 1.067, 1.893], [5.171, 0.063, 9.16], [0.642, 4.053, 3.0], [5.235, 8.802, 5.039], [6.097, 6.525, 3.773], [2.579, 3.251, 7.9], [4.143, 1.031, 3.925], [8.817, 5.085, 4.079], [6.723, 9.436, 2.422]], "Hf": [[7.896, 7.414, 6.493], [5.444, 2.093, 1.024], [2.093, 0.054, 9.331], [8.578, 2.798, 6.416], [8.548, 0.656, 9.721], [4.141, 5.158, 9.527], [0.177, 10.018, 6.857], [8.048, 4.673, 8.997], [0.839, 5.303, 10.205], [7.027, 1.966, 3.767], [6.878, 7.869, 9.841], [1.876, 8.744, 4.435], [0.458, 5.502, 6.436], [4.068, 7.476, 1.434]], "Mg": [[6.443, 0.108, 6.729], [1.061, 2.476, 5.141], [6.344, 4.966, 1.389], [3.132, 6.154, 4.293], [3.56, 0.662, 6.715], [3.093, 7.985, 7.367], [1.211, 8.221, 1.475], [10.078, 7.96, 9.086]], "O": [[7.893, 2.305, 8.341], [1.418, 4.069, 1.378], [2.566, 4.188, 3.57], [3.751, 7.958, 5.339], [5.822, 8.788, 0.969], [9.623, 4.21, 10.025], [9.846, 5.36, 2.606], [7.839, 6.089, 0.344], [5.363, 6.456, 0.169], [4.024, 0.782, 0.007], [4.713, 6.028, 2.82], [7.459, 5.782, 2.997], [5.656, 0.62, 2.587], [5.311, 1.281, 7.817], [1.708, 3.916, 6.563], [0.498, 6.232, 8.359], [6.844, 8.895, 5.772], [6.26, 6.408, 5.525], [1.564, 0.909, 0.757], [10.217, 9.147, 4.91], [9.221, 4.5, 7.302], [2.281, 4.254, 9.276], [4.308, 3.673, 7.985], [4.349, 3.932, 0.914], [4.868, 0.086, 5.306], [0.494, 2.249, 3.158], [7.338, 1.418, 5.703], [2.82, 6.365, 0.255], [2.831, 9.061, 0.727], [2.035, 9.88, 6.077], [10.354, 7.063, 0.6], [4.415, 6.368, 7.888], [9.213, 8.627, 7.374], [7.967, 0.111, 3.294], [4.136, 4.943, 5.486], [9.18, 1.271, 0.989], [7.459, 6.574, 8.265], [8.382, 8.178, 2.456], [9.094, 6.345, 5.335], [5.16, 2.595, 4.216], [1.534, 6.902, 5.474], [0.367, 9.723, 2.498], [10.115, 1.516, 6.194], [3.564, 1.931, 2.267], [2.401, 7.449, 2.864], [6.364, 9.269, 8.488], [5.785, 8.286, 3.45], [8.014, 3.567, 4.548], [3.081, 10.09, 3.268], [6.828, 3.08, 2.029], [1.336, 8.833, 8.364], [6.518, 0.921, 10.196], [2.969, 1.919, 5.147], [10.327, 0.461, 8.775], [6.235, 3.847, 9.733], [8.534, 8.997, 10.063], [2.349, 1.545, 8.033], [3.765, 9.642, 8.316], [6.627, 4.165, 7.114], [0.032, 4.244, 4.728]]}}, "run_times": ["melt and quench on the learned potential PET-MAD-S 1.6 (with VASP's single points, to correct its pressure), 6 runs (96 to 104 atoms): 7,247 to 7,843 s each on 4 vCPUs (AMD EPYC).", "r²SCAN+rVV10 relaxation in VASP, 6 runs (96 to 104 atoms): 336 to 429 s each on 16 vCPUs (AMD EPYC).", "r²SCAN response to a field in VASP, 4 runs (96 to 104 atoms): 905 to 1,572 s each on 16 vCPUs (AMD EPYC, Intel Xeon).", "r²SCAN+rVV10 force constants in VASP, 4 runs (96 to 104 atoms): 483 to 888 s each on 16 vCPUs (AMD EPYC, Intel Xeon).", "r²SCAN+rVV10 elastic constants in VASP, 6 runs (96 to 104 atoms): 642 to 934 s each on 16 vCPUs (AMD EPYC, Intel Xeon).", "HSE06 levels in VASP, 4 runs (96 to 104 atoms): 144 to 238 s each on 16 vCPUs (AMD EPYC, Intel Xeon).", "r²SCAN optical spectrum in VASP, 4 runs (96 to 104 atoms): 351 to 735 s each on 16 vCPUs (AMD EPYC, Intel Xeon)."]}